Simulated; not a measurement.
{"formula": "La2Ni2SbP", "space_group": "P-6m2", "property": "Mössbauer parameters", "of": {"nucleus": "121Sb"}, "method": {"name": "r²SCAN", "program": "dft", "known_error": "In our tests its isomer shifts missed 16 measured ones by 0.5 mm/s on average, and its quadrupole couplings missed 83 measured ones of various elements, three of them Sb's, by 10% in the median."}, "notes": ["The parameters are for atoms at rest. Velocities are for the γ ray of 37.13 keV. The coupling is eQVzz, for the ground level's tabulated quadrupole moment Q of −543 mb (Stone, IAEA, INDC(NDS)-0833, 2021).", "The isomer shift is against InSb, from the density at the nucleus by a straight line that is fitted to the measured shifts of 16 sites. In our tests that line put InSb itself at +0.47 mm/s, and not at zero. How well it ranks similar crystals hasn't been tested.", "Spin–orbit coupling is left out, which can move the gradients at and beside Sb. In our tests it moved some heavy elements' by next to nothing, and Bi's in Bi₂Se₃ by over half."], "values": {"sites": {"Sb": {"isomer_shift_mm_per_s": 2.23, "quadrupole_coupling_mm_per_s": -0.47, "Vzz_1e21_V_per_m2": 1.06, "asymmetry": 0, "Vzz_axis": "along c"}}}, "structure": {"cell": {"a": 4.204, "c": 8.474}, "sites": [["La", "2g", 0, 0, 0.2314], ["Ni", "1c", "1/3", "2/3", 0], ["Ni", "1f", "2/3", "1/3", 0.5], ["Sb", "1d", "1/3", "2/3", 0.5], ["P", "1e", "2/3", "1/3", 0]], "relaxed_in": "r²SCAN", "starting_structure": "a calculated one from the Open Quantum Materials Database"}, "ground_state": {"method": "r²SCAN", "program": "dft", "energy_above_hull_meV_per_atom": 77, "magnetic_order": "none"}, "notes_on_the_results": {"notes": ["By Löwdin's projections, Sb's valence shell holds 1.50 s and 3.88 p electrons, of which the p orbital along the axis of Vzz holds 1.34 electrons, and the two across it 1.27 each on average. These counts move charge from anions to cations, so they compare only between sites with like neighbours, and to about 0.03 electron. In our tests an imbalance of under 0.2 electron followed the gradient poorly. In a few test crystals an s electron was worth about −19 mm/s of shift, and a p electron +1."]}, "run_times": {"this_property": ["r²SCAN single point with electric field gradients, 2 runs (6 atoms): 39 s (1,800 k-points) and 83 s (3,630 k-points) on 4 vCPUs (AMD EPYC).", "r²SCAN single point (6 atoms, 864 k-points): 30 s on 4 vCPUs (AMD EPYC).", "Together these used 10 vCPU-minutes."]}}